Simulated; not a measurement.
{"formula": "MnPd2Te2", "space_group": "Ibam", "property": "relaxed structure and formation energy", "method": {"name": "r²SCAN", "program": "our DFT code", "known_error": "On magnetic metals in our tests, it missed measured formation enthalpies by 0.08 eV per atom and volumes by 2% on average. Its competing phases and elements may have used any of our builds. Put on one zero, their energies agreed within 0.13 meV per atom in nine of ten, but about one magnetic run in fifty ended in another state."}, "notes": ["A learned potential took the relaxation's first steps, and DFT finished it. No distortion of lower symmetry was looked for, except any that an order of spins or orbitals brings, so the crystal may be unstable against one.", "The values with spin–orbit coupling rest on a further run, with no atom moved and the spins started along c. All the others leave it out. In our tests on six compounds, our DFT code and VASP differed by 0.01 eV per atom on average in the coupling's effect on the formation energy.", "The hull is built from a list of measured and predicted phases of these elements, in the same method. Most of those were relaxed by a learned potential and then loosely by DFT, which in a few left the potential's cell as it was.", "In our tests the cohesive energies of 22 transition metals missed by 0.4 eV per atom on average, and a compound carries its elements' errors in proportion.", "The states at the Fermi level are averaged over about 0.1 eV.", "Our list of phases has no other structure of this formula, so none was compared.", "r²SCAN can give a metal moments that are too large, or that the real one lacks, and can choose the wrong order."], "caution": "Some of these results are doubtful; see the notes after them.", "values": {"formation_energy_eV_per_atom": -0.331, "energy_above_hull_meV_per_atom": 146, "cohesive_energy_eV_per_atom": 3.53, "band_gap_eV": 0.0, "states_at_fermi_level_per_eV_per_atom": 0.37, "unenhanced_sommerfeld_coefficient_mJ_per_K2_per_mol_of_atoms": 0.87, "density_g_per_cm3": 8.38, "volume_Å3_per_atom": 20.73, "magnetic_order": "antiferromagnetic", "kind_of_order_is_decided_in_this_method": true, "net_moment_μB_per_formula_unit": 0.0, "formation_energy_with_spin_orbit_eV_per_atom": -0.32, "band_gap_with_spin_orbit_eV": 0.0, "states_at_fermi_level_with_spin_orbit_per_eV_per_atom": 0.38, "dimensions_of_bonding": 3, "is_polar": false, "nearest_neighbours_Å": {"Mn–Pd": 2.76, "Mn–Te": 2.78}, "neighbours": {"Mn": "4 Pd at 2.76 Å, 4 Te at 2.78 Å and 2 Mn at 2.83 Å [MnTe₄ tetrahedron, angles 98 to 119°]", "Pd": "2 Mn at 2.76 Å and 5 Te at 2.78 to 2.85 Å", "Te": "2 Mn at 2.78 Å and 5 Pd at 2.78 to 2.85 Å"}, "shortest_distances_of_other_pairs_Å": {"Pd–Pd": 3.65}, "lowest_mixture_of_other_formulas": [{"formula": "Pd3Te2", "space_group": "R32", "share_of_atoms": 0.59, "formation_energy_eV_per_atom": -0.398, "structure_is_from": "OQMD"}, {"formula": "MnTe", "space_group": "P4/nmm", "share_of_atoms": 0.328, "formation_energy_eV_per_atom": -0.607, "structure_is_from": "our own calculations"}, {"formula": "Mn7Pd9", "space_group": "I4/mmm", "share_of_atoms": 0.082, "formation_energy_eV_per_atom": -0.521, "structure_is_from": "the Materials Project"}], "energy_above_that_mixture_meV_per_atom": 146}, "structure": {"cell": {"a": 6.604, "b": 11.09, "c": 5.662}, "sites": [["Mn", "4a", 0, 0, 0.25], ["Pd", "8j", 0.198, 0.3855, 0], ["Te", "8j", 0.2776, 0.139, 0]], "relaxed_in": "r²SCAN", "before_relaxation": {"source": "a calculated one from the Alexandria database", "space_group": "Ibam", "cell": {"a": 6.445, "b": 11.77, "c": 5.198}, "sites": [["Mn", "4a", 0, 0, 0.25], ["Pd", "8j", 0.1378, 0.4003, 0], ["Te", "8j", 0.2284, 0.1491, 0]]}}, "notes_on_the_results": {"notes": ["The crystal's relaxation moved far from the starting structure.", "Through its 4 Te, Mn shares edges with 2 Mn and 4 Pd, and corners with 12 Pd. Through its 5 Te, Pd shares edges with 2 Mn and 7 Pd, and corners with 6 Mn and 6 Pd (Pd–Te–Pd 106 to 172°).", "The formation energy is relative to antiferromagnetic δ-Mn (lower in r²SCAN than its usual form), fcc Pd (ferromagnetic in r²SCAN, unlike the real metal; the moments lower that metal by about 10 meV per Pd atom) and trigonal Te.", "The MnTe in the mixture lies 49 meV per atom below its usual form, which is in space group P6_3/mmc (COD 1537607).", "A non-collinear magnetic order, of which none was calculated, is likely to be lower.", "In its magnetic order, a distortion strains the crystal by up to 0.5% and shifts atoms by up to 0.02 Å, which is averaged out in the structure that is given."]}, "run_times": {"relaxation_and_ground_state": ["The learned potential PET-OMat, first guess at the structure, which DFT may not use (10 atoms): 13 s on 4 vCPUs (AMD EPYC).", "Our DFT code, r²SCAN single point, 6 runs (10 atoms, spin-polarised): from 13 s (48 k-points) to 39 s (240 k-points, light settings) on 4 vCPUs (AMD EPYC), summing to 2.9 min.", "Our DFT code, r²SCAN single point, 14 runs (spin-polarised): from 9 s (10 atoms, 256 k-points, light settings) to 2.0 min (20 atoms, 288 k-points) on 16 vCPUs (AMD EPYC), summing to 8.1 min.", "Our DFT code, r²SCAN relaxation, 4 runs (spin-polarised): from 19 s (10 atoms, 240 k-points, 2 steps) to 81 s (20 atoms, 120 k-points, 6 steps) on 16 vCPUs (AMD EPYC), summing to 3.8 min.", "Our DFT code, r²SCAN single point with band energies (20 atoms, 288 k-points, bands at 314 k-points, spin-polarised): 2.6 min on 16 vCPUs (AMD EPYC).", "Our DFT code, r²SCAN single point with density of states (20 atoms, 48 k-points, 384-point k-mesh for the density of states, spin-polarised): 55 s on 16 vCPUs (AMD EPYC).", "Our DFT code, r²SCAN+SOC single point with density of states (20 atoms, 48 k-points, 384-point k-mesh for the density of states): 4.6 min on 16 vCPUs (AMD EPYC).", "Together these used 5.5 vCPU-hours."]}}